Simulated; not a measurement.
{"formula": "Ag2HgSiO4", "space_group": "Fmm2", "property": "phonon spectrum", "method": {"name": "harmonic phonons by finite displacements in r²SCAN", "program": "Our DFT code for the forces and phonopy 4.13 for the dynamical matrices, with our own scripts for the force constants, their interpolation and the sums", "known_error": "In our tests of r²SCAN, 11 of 136 crystals with a measured structure had an imaginary mode, and in 7 crystals whose lowest mode was at 20i to 73i cm⁻¹, VASP's lay within 9 cm⁻¹ of it. Those tests had phonopy's usual interpolation, and not this one, which hasn't been tested against measurement. It's least sure for the softest sound waves, which it can make too stiff or too soft, above all in layers, chains or molecules."}, "notes": ["The force constants are from frozen waves at 5 distinct wavevectors, on a superlattice that is at least 9 Å across. The softest waves were calculated again with more k-points.", "The electrons are smeared by 0.15 eV, which weakens any anomaly that comes from the Fermi surface.", "The zone's boundary is listed only where a wave doubles the cell.", "In a metal an imaginary mode can depend on the functional: in our test on a compound without moments, one of about 70i cm⁻¹ in r²SCAN was a real 75 in PBEsol.", "The k-points can move a metal's low modes far: in our tests a denser mesh raised one by half in one metal, and made a large imaginary one real in another.", "A negative frequency is an imaginary one.", "Wavevectors q are in the reciprocal axes of the conventional cell.", "The values leave out spin–orbit coupling.", "The remaining notes are on the crystal's structure and ground state.", "r²SCAN puts Cu's and Ag's filled d levels too high, so such a compound's gap is typically 0.8 to 1.5 eV too narrow, and can close."], "caution": "Some of these results are doubtful; see the notes after them.", "structure": {"cell": {"a": 6.554, "b": 6.69, "c": 10.486}, "sites": [["Ag", "8b", 0.25, 0.25, 0], ["Hg", "4a", 0, 0, 0.2172], ["Si", "4a", 0, 0, 0.7628], ["O", "8c", 0, 0.1924, 0.6644], ["O", "8d", 0.2049, 0, 0.8502]], "relaxed_in": "r²SCAN", "starting_structure": "a calculated one from the Alexandria database"}, "values": {"has_imaginary_modes": true, "most_imaginary_frequency_cm-1": -33, "most_imaginary_at": "q = (0, 0, 1)", "highest_frequency_cm-1": 918, "optical_frequencies_at_gamma_cm-1": [-13, 19, 37, 41, 54, 91, 140, 179, 199, 253, 256, 380, 388, 438, 446, 454, 493, 810, 830, 871, 892], "frequencies_at_zone_boundary_cm-1": {"q = (0, 0, 1)": [-33, 3, 19, 37, 51, 53, 59, 60, 128, 166, 193, 220, 249, 252, 380, 392, 435, 450, 451, 510, 811, 829, 893, 908], "q = (0, 1, 0)": [-24, -18, 22, 24, 37, 44, 74, 84, 101, 155, 219, 223, 237, 273, 326, 379, 390, 459, 483, 499, 826, 828, 896, 910], "q = (1/2, 1/2, 1/2)": [-23, -21, 35, 37, 46, 61, 80, 101, 128, 171, 176, 188, 243, 253, 334, 370, 422, 450, 477, 523, 828, 834, 876, 918], "q = (1, 0, 0)": [-19, -16, 12, 32, 41, 50, 62, 81, 105, 146, 209, 227, 263, 269, 329, 379, 389, 458, 482, 496, 826, 826, 891, 910]}, "dispersion_cm-1": {"(ζ, 0, 0)": {"ζ = 0": [-13, 0, 0, 0, 19, 37, 41, 54, 91, 140, 179, 199, 253, 256, 380, 388, 438, 446, 454, 493, 810, 830, 871, 892], "ζ = 1/4*": [-18, -8, 15, 19, 30, 41, 60, 71, 83, 154, 191, 197, 246, 256, 374, 386, 427, 451, 462, 494, 815, 829, 871, 900], "ζ = 1/2*": [-22, -13, 18, 25, 42, 48, 71, 84, 92, 182, 195, 201, 237, 260, 358, 385, 410, 453, 475, 497, 823, 828, 875, 911], "ζ = 3/4*": [-18, -17, 17, 27, 42, 57, 63, 82, 103, 164, 202, 219, 253, 265, 340, 387, 390, 456, 481, 497, 826, 827, 884, 913], "ζ = 1": [-19, -16, 12, 32, 41, 50, 62, 81, 105, 146, 209, 227, 263, 269, 329, 379, 389, 458, 482, 496, 826, 826, 891, 910]}, "(0, ζ, 0)": {"ζ = 0": [-13, 0, 0, 0, 19, 37, 41, 54, 91, 140, 179, 199, 253, 256, 380, 388, 438, 446, 454, 493, 810, 830, 871, 892], "ζ = 1/4*": [-26, 15, 19, 22, 36, 38, 66, 82, 83, 154, 189, 208, 239, 258, 342, 380, 439, 444, 461, 510, 813, 835, 872, 896], "ζ = 1/3*": [-27, 15, 20, 24, 40, 41, 78, 78, 98, 161, 193, 216, 233, 255, 322, 375, 437, 448, 465, 517, 815, 837, 874, 898], "ζ = 1/2*": [-26, 13, 18, 23, 47, 53, 71, 91, 116, 175, 205, 221, 238, 247, 294, 362, 433, 455, 471, 522, 819, 839, 880, 904], "ζ = 3/4*": [-25, -8, 14, 22, 47, 69, 70, 84, 103, 171, 217, 218, 238, 263, 324, 339, 420, 459, 479, 512, 823, 833, 891, 909], "ζ = 1": [-24, -18, 22, 24, 37, 44, 74, 84, 101, 155, 219, 223, 237, 273, 326, 379, 390, 459, 483, 499, 826, 828, 896, 910]}, "(0, 0, ζ)": {"ζ = 0": [-13, 0, 0, 0, 19, 37, 41, 54, 91, 140, 179, 199, 253, 256, 380, 388, 438, 446, 454, 493, 810, 830, 871, 892], "ζ = 1/4*": [-24, -10, 12, 22, 31, 42, 46, 66, 87, 144, 181, 204, 252, 255, 380, 389, 438, 445, 453, 496, 811, 829, 877, 892], "ζ = 1/2*": [-31, -11, 16, 28, 44, 48, 53, 76, 95, 153, 187, 212, 251, 254, 380, 390, 437, 446, 452, 503, 811, 828, 890, 892], "ζ = 3/4*": [-33, -6, 18, 34, 50, 52, 58, 65, 119, 162, 191, 218, 249, 252, 380, 392, 435, 448, 452, 508, 811, 828, 893, 903], "ζ = 1": [-33, 3, 19, 37, 51, 53, 59, 60, 128, 166, 193, 220, 249, 252, 380, 392, 435, 450, 451, 510, 811, 829, 893, 908]}}, "density_of_states": {"bin_width_cm-1": 50, "percent_of_modes": [14, 14, 3, 7, 9, 4, 3, 5, 5, 8, 4, 0, 0, 0, 0, 0, 8, 5, 4], "percent_imaginary": 6.8}, "mean_frequency_cm-1": null, "zero_point_energy_meV_per_atom": null, "vibrational_entropy_J_per_K_mol_atoms": null, "isochoric_heat_capacity_J_per_K_mol_atoms": null}, "ground_state": {"method": "r²SCAN", "program": "our DFT code", "energy_above_hull_meV_per_atom": 81, "magnetic_order": "none"}, "notes_on_the_results": {"notes": ["For the interpolation, each force constant is shared among its pair's periodic images, with weights that fall as the seventh power of their distance, and the shares are then adjusted to meet Born and Huang's conditions of rotational invariance and zero stress. That leaves the modes at the superlattice's own wavevectors as they were calculated.", "There are imaginary modes at 5 of the 5 wavevectors that were calculated. The lowest calculated mode is 33i cm⁻¹ at the zone-boundary point q = (0, 0, 1). It has 75% of its kinetic energy on Ag and 16% on Hg, and moves the atoms mostly along b. Ag moves furthest. So the crystal, as calculated, would distort at 0 K, unless zero-point motion prevents it. Heat can make such a structure stable, which harmonic phonons can't show.", "The sums over the modes don't count as values, since they need every mode to be real. With every imaginary mode, which is 6.8% of all, taken as a real one of the same size, the sums over the zone give a mean frequency of 314 cm⁻¹, a zero-point energy of 58.5 meV per atom, and at 298 K an entropy of 33.3 and a heat capacity of 19.6 J/(K·mol of atoms). The lowest gap in the spectrum runs from 128 to 140 cm⁻¹.", "It's calculated as a metal, without LO–TO splitting, so if the real crystal has a gap, the top of each band of modes may be too low.", "The dispersion's lines are in the reciprocal axes of the conventional cell, and run from Γ up to the wave that doubles the primitive cell. A point with * is interpolated, which is least sure for the lowest branches, and can make a real mode imaginary, or an imaginary one real. On a superlattice under 10 Å across, a low mode with * can be off by half or more, as one was in our test of HfVGe."]}, "run_times": {"this_property": ["Our DFT code, r²SCAN single point, 126 runs: from 19 s (8 atoms, 960 k-points) to 3.8 min (16 atoms, 1,152 k-points) on 16 vCPUs, summing to 2.5 h.", "phonopy, phonon spectrum and thermal properties from given force constants (8 atoms): 1 s on 4 vCPUs (AMD EPYC).", "phonopy, phonon spectrum and thermal properties from given force constants (8 atoms): 2 s on 1 vCPU (Intel Xeon).", "phonopy, phonon density of states from given force constants (8 atoms): 1 s on 1 vCPU (Intel Xeon).", "phonopy, phonon dispersion from given force constants (8 atoms): 1 s on 1 vCPU (Intel Xeon).", "Together these used 40 vCPU-hours."]}}